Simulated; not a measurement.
{"formula": "Cu2GeS3", "space_group": "Cc", "property": "relaxed structure and ground state", "method": {"name": "revPBE+D3", "program": "dft", "in_general": "The crystal is relaxed with density functional theory in a plane-wave PAW code, using revPBE+D3, with spin. That is revPBE, a GGA functional, with the D3(BJ) correction for dispersion forces. DFT starts from a learned potential's guess (PET-MAD or PET-OMat) where that lies near the starting structure, and from the starting structure too where the guess goes far. A few collinear magnetic orders are tried wherever a moment survives, and the relaxation keeps the starting symmetry unless such an order lowers it. All this is at 0 K, for perfectly ordered crystals, without zero-point energy, spin–orbit coupling or a Hubbard U."}, "values": {"volume_Å3_per_atom": 17.77, "density_g_per_cm3": 4.61, "formation_energy_eV_per_atom": -0.304, "band_gap_eV": 0.25, "least_direct_gap_eV": 0.25, "magnetic_order": "none"}, "structure": {"cell": {"a": 6.361, "b": 11.107, "c": 6.386, "beta": 109.09}, "sites": [["Cu", "4a", 0, 0.0843, 0], ["Cu", "4a", 0.0042, 0.2538, 0.5], ["Ge", "4a", 0.0206, 0.4123, 0.0197], ["S", "4a", 0.378, 0.0827, 0.1331], ["S", "4a", 0.38, 0.249, 0.6276], ["S", "4a", 0.3884, 0.4149, 0.1256]], "relaxed_in": "revPBE+D3", "starting_structure": "a calculated one from the Materials Project", "before_relaxation": {"space_group": "Cc", "cell": {"a": 6.418, "b": 11.203, "c": 6.44, "beta": 109.07}, "sites": [["Cu", "4a", 0, 0.085, 0], ["Cu", "4a", 0.0053, 0.2519, 0.5002], ["Ge", "4a", 0.0206, 0.4126, 0.0192], ["S", "4a", 0.3801, 0.0823, 0.1335], ["S", "4a", 0.3818, 0.2471, 0.6272], ["S", "4a", 0.3846, 0.4156, 0.1247]]}}, "notes_on_the_results": {"notes": ["Relaxed Cu₂GeS₃: space group Cc, 12 atoms in the primitive cell, 17.77 Å³ per atom, 4.61 g/cm³", "Neighbours: Cu1 has 4 S (2 at 2.25, 1 at 2.26 and 1 at 2.27 Å) [CuS₄ tetrahedron]. Cu2 has 4 S (2 at 2.25 and 2 at 2.26 Å) [CuS₄ tetrahedron]. Ge has 4 S (2 at 2.21, 1 at 2.31 and 1 at 2.34 Å) [GeS₄ tetrahedron, angles 105 to 114°]. S1 has 2 Cu at 2.26 and 2.27 Å and 2 Ge at 2.31 and 2.34 Å. S2 has 1 Ge at 2.21 Å and 3 Cu (2 at 2.25 and 1 at 2.26 Å). S3 has 1 Ge at 2.21 Å and 3 Cu (2 at 2.25 and 1 at 2.26 Å). The shortest Cu–Ge distance is 3.55 Å, Cu–Cu 3.63 Å and Ge–Ge 3.74 Å.", "Formation energy: −0.304 eV per atom, from fcc Cu (space group Fm-3m), Ge (space group Fd-3m) and orthorhombic S₈ (space group Fddd).", "Magnetism: no moments survive from a start with parallel spins.", "Band gap (revPBE+D3): 0.25 eV, direct, at Γ."]}, "run_times": {"this_calculation": ["revPBE+D3 single point, 4 runs (12 atoms): from 14 s (36 k-points, spin-polarised) to 24 s (4×4×4 k-mesh, spin-polarised, light settings) on 4 vCPUs (AMD EPYC), summing to 69 s.", "revPBE+D3 relaxation (12 atoms, 100 k-points, 5 steps): 7 s on 16 vCPUs (AMD EPYC).", "revPBE+D3 single point with band energies (12 atoms, 5×5×5 k-mesh, bands at 186 k-points): 12 s on 16 vCPUs (AMD EPYC).", "revPBE+D3 single point with band energies, 2 runs (12 atoms, 5×5×5 k-mesh, bands at 17 k-points): 14 to 17 s each on 4 vCPUs (AMD EPYC).", "s-dftd3, D3 dispersion energies at several volumes (12 atoms): 1 s on 4 vCPUs (AMD EPYC).", "Together these used 12 vCPU-minutes."]}}